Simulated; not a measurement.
{"formula": "CsAuSe", "space_group": "Cmcm", "property": "shifts of the vibrations at Γ with pressure", "method": {"name": "harmonic modes at Γ, from force constants by displacements in r²SCAN+rVV10, in cells with 2% less and more volume, with the shape and atoms relaxed", "program": "The DFT code, with our own scripts for the modes and their slopes", "known_error": "In our tests on 14 insulators without moments, half of 62 measured slopes, all under 10 cm⁻¹ per GPa, were met within 0.4, and nine in ten within 1.1."}, "notes": ["A Grüneisen parameter is −d ln ν/d ln V, and a slope is that times the frequency over the bulk modulus, both at zero pressure and 0 K.", "Under 50 cm⁻¹ neither a Grüneisen parameter nor a slope counts as a value, since a small error in the forces can change them much.", "In our tests, two codes' Grüneisen parameters differed by up to 0.15 for lines above 170 cm⁻¹, and mostly by up to 0.4 for those from 90 to 150, and none under 90 was compared. For a line near 90 cm⁻¹ that pressure softens fast, they were −5.9 and −4.4.", "Polar modes are taken at their transverse frequencies.", "Wavevectors q are in the reciprocal axes of the conventional cell. After ≡ comes the shortest equivalent one.", "The values leave out spin–orbit coupling.", "The remaining notes are on the crystal's structure and ground state.", "The gap in r²SCAN+rVV10 is typically 20 to 30% too narrow, by our tests.", "With spin–orbit coupling a gap in r²SCAN+rVV10 is usually too narrow, so it needn't be nearer the real one than the gap without."], "caution": "Some of these results are doubtful; see the notes after them.", "values": {"highest_mode_slope_cm-1_per_GPa": 6.1, "highest_mode_gruneisen_parameter": 0.45, "least_gruneisen_parameter_of_modes_from_50_cm-1": -0.3, "modes": [{"frequency_cm-1": 14, "symmetry": "B1g", "allowed_in": "Raman", "gruneisen_parameter": null, "slope_cm-1_per_GPa": null, "kinetic_energy_and_motion": "Cs 59%, Se 41%"}, {"frequency_cm-1": 47, "symmetry": "Au", "allowed_in": "neither Raman nor infrared", "gruneisen_parameter": null, "slope_cm-1_per_GPa": null, "kinetic_energy_and_motion": "Au 100%"}, {"frequency_cm-1": 47, "symmetry": "B1u", "allowed_in": "infrared", "gruneisen_parameter": null, "slope_cm-1_per_GPa": null, "kinetic_energy_and_motion": "Cs 60%, Au 25%, Se 15%"}, {"frequency_cm-1": 58, "symmetry": "B3u", "allowed_in": "infrared", "gruneisen_parameter": 1.7, "slope_cm-1_per_GPa": 5.8, "kinetic_energy_and_motion": "Cs 51%, Au 47%"}, {"frequency_cm-1": 63, "symmetry": "B1u", "allowed_in": "infrared", "gruneisen_parameter": 0.3, "slope_cm-1_per_GPa": 1.2, "kinetic_energy_and_motion": "Au 86%"}, {"frequency_cm-1": 63, "symmetry": "Ag", "allowed_in": "Raman", "gruneisen_parameter": 2.1, "slope_cm-1_per_GPa": 7.9, "kinetic_energy_and_motion": "Cs 100%"}, {"frequency_cm-1": 64, "symmetry": "B3g", "allowed_in": "Raman", "gruneisen_parameter": 2.2, "slope_cm-1_per_GPa": 8.2, "kinetic_energy_and_motion": "Cs 100%"}, {"frequency_cm-1": 67, "symmetry": "B2u", "allowed_in": "infrared", "gruneisen_parameter": 1.4, "slope_cm-1_per_GPa": 5.7, "kinetic_energy_and_motion": "Cs 41%, Au 38%, Se 22%"}, {"frequency_cm-1": 71, "symmetry": "B2u", "allowed_in": "infrared", "gruneisen_parameter": -0.3, "slope_cm-1_per_GPa": -1.5, "kinetic_energy_and_motion": "Au 72%, Cs 27%"}, {"frequency_cm-1": 97, "symmetry": "B1g", "allowed_in": "Raman", "gruneisen_parameter": 1.9, "slope_cm-1_per_GPa": 10.7, "kinetic_energy_and_motion": "Se 59%, Cs 41%"}, {"frequency_cm-1": 115, "symmetry": "B3u", "allowed_in": "infrared", "gruneisen_parameter": 1.1, "slope_cm-1_per_GPa": 7.7, "kinetic_energy_and_motion": "Se 78%, Cs 17%"}, {"frequency_cm-1": 194, "symmetry": "B3g", "allowed_in": "Raman", "gruneisen_parameter": -0.05, "slope_cm-1_per_GPa": -0.6, "kinetic_energy_and_motion": "Se 100%; stretches Au–Se"}, {"frequency_cm-1": 200, "symmetry": "Ag", "allowed_in": "Raman", "gruneisen_parameter": 0.68, "slope_cm-1_per_GPa": 8.0, "kinetic_energy_and_motion": "Se 100%; stretches Au–Se"}, {"frequency_cm-1": 225, "symmetry": "B1u", "allowed_in": "infrared", "gruneisen_parameter": 0.05, "slope_cm-1_per_GPa": 0.7, "kinetic_energy_and_motion": "Se 59%, Au 41%; stretches Au–Se"}, {"frequency_cm-1": 233, "symmetry": "B2u", "allowed_in": "infrared", "gruneisen_parameter": 0.45, "slope_cm-1_per_GPa": 6.1, "kinetic_energy_and_motion": "Se 58%, Au 42%; stretches Au–Se"}], "bulk_modulus_GPa": 17, "percent_change_of_axes_for_1_percent_of_volume": {"a": 0.39, "b": 0.15, "c": 0.46}}, "structure": {"cell": {"a": 7.095, "b": 8.64, "c": 6.821}, "sites": [["Cs", "4c", 0, 0.3722, 0.25], ["Au", "4a", 0, 0, 0], ["Se", "4c", 0, 0.799, 0.25]], "relaxed_in": "r²SCAN+rVV10", "starting_structure": "a measured one from the Crystallography Open Database"}, "ground_state": {"method": "r²SCAN+rVV10", "program": "dft", "energy_above_hull_meV_per_atom": 0, "magnetic_order": "none"}, "notes_on_the_results": {"notes": ["The lowest frequency is too near zero to tell whether the crystal would distort, since for such a vibration a real one under 20 cm⁻¹ can't be told from an imaginary one.", "Its harmonic spectrum, by frozen waves, leaves it unsettled whether any mode is imaginary. The lowest came out at 6i cm⁻¹ at the zone-boundary point q = (1, 0, 0) ≡ (0, 1, 0).", "The remaining notes are on the crystal's structure and ground state.", "Learned potentials relaxed some other structures of this formula and put them higher, and DFT didn't calculate them, so one may still be lower."]}, "run_times": {"this_property": ["r²SCAN+rVV10 relaxation in a fixed cell, 6 runs (6 atoms, 192 k-points): from 6 s (1 step) to 17 s (4 steps) on 16 vCPUs (AMD EPYC), summing to 70 s.", "r²SCAN+rVV10 finite-difference Γ-point phonons with their ground state, 3 runs (6 atoms, 72 k-points): 15 to 34 s each on 16 vCPUs, summing to 79 s.", "Together these used 40 vCPU-minutes."]}}